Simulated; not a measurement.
{"formula": "YBi", "space_group": "Fm-3m", "property": "plasma frequency and Fermi velocity", "method": {"name": "r²SCAN+rVV10", "program": "The DFT code and BoltzTraP2 26.3.1", "known_error": "In our tests on 28 metals, its plasma frequencies missed the measured ones by 13% in the median and were mostly too high, most of all in the magnets Fe and FeSn, at 1.7 and 2.6 times the measured."}, "notes": ["BoltzTraP2 interpolated the bands from 120 irreducible k-points. The sums over the Fermi surface are at 300 K, without spin–orbit coupling. The plasma frequency is Drude's, unscreened. All electrons are taken to have one mean free path λ, which isn't calculated. Correlations that make electrons heavier are left out."], "structure": {"cell": {"a": 6.293}, "sites": [["Y", "4a", 0, 0, 0], ["Bi", "4b", 0.5, 0.5, 0.5]], "relaxed_in": "r²SCAN+rVV10", "starting_structure": "a calculated one from the Materials Project"}, "values": {"plasma_frequency_eV": 2.21, "rms_fermi_velocity_1e5_m_per_s": 7.16, "resistivity_times_mean_free_path_1e-16_ohm_m2": 74.0}, "ground_state": {"method": "r²SCAN+rVV10", "program": "dft", "energy_above_hull_meV_per_atom": 0, "magnetic_order": "none"}, "notes_on_the_results": {"notes": ["The remaining notes are on the crystal's structure and ground state.", "Spin–orbit coupling takes the ground state's density of states at the Fermi level from 0.11 to 0.15 per eV per atom."]}, "run_times": {"this_property": ["r²SCAN+rVV10 single point with band energies, 3 runs (2 atoms, 9×9×9 k-mesh): from 2 s (bands at 56 k-points) to 4 s (bands at 320 k-points) on 4 vCPUs (AMD EPYC), summing to 9 s.", "BoltzTraP2, band interpolation and Boltzmann transport, 2 runs (2 atoms, 4 bands): 7 s (56 irreducible k-points) and 7 s (120 irreducible k-points) on 4 vCPUs (Intel Xeon).", "Together these used 92 vCPU-seconds."]}}